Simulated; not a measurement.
{"formula": "Tl5V3Cl12", "space_group": "P-62m", "property": "magnetic ground state among collinear orders", "method": {"name": "r²SCAN+U+rVV10 (U = 1 eV on V)", "program": "dft", "known_error": "On oxides and halides with a U in our tests, it told rightly whether a magnet has a net moment or is an antiferromagnet in 158 of 184, missed measured ordered moments by 0.3 μB on average, and gave an order to 10 of 11 that really have none. Its competing phases and elements may have used any of our builds. Put on one zero, their energies agreed within 0.13 meV per atom in nine of ten, but about one magnetic run in fifty ended in another state."}, "notes": ["The moments are spins alone, and a site's is that within a sphere whose radius is about 0.4 of its atom's shortest bond.", "The values with spin–orbit coupling rest on a further run, with no atom moved and the spins started along c. All the others leave it out.", "The polarisation is averaged over about 0.1 eV."], "caution": "Some of these results are doubtful; see the notes after them.", "structure": {"cell": {"a": 12.767, "c": 3.754}, "sites": [["Tl", "2c", "1/3", "2/3", 0], ["Tl", "3f", 0.2823, 0, 0], ["V", "3g", 0.6654, 0, 0.5], ["Cl", "3f", 0.5361, 0, 0], ["Cl", "3f", 0.7961, 0, 0], ["Cl", "6k", 0.2202, 0.7801, 0.5]], "relaxed_in": "r²SCAN+U+rVV10 (U = 1 eV on V)", "starting_structure": "a calculated one from the Alexandria database"}, "values": {"magnetic_order": "ferromagnetic", "kind_of_order_is_decided_in_this_method": false, "net_moment_μB_per_formula_unit": 8.0, "magnetisation_T": 0.18, "site_moments_μB": {"V": 2.28}, "spin_polarisation_at_fermi_level_percent": 100, "whole_band_gap_of_the_insulating_spin_eV": 2.99, "with_spin_orbit": {"sizes_of_spin_moments_μB": {"V": 2.28}, "net_spin_moment_μB_per_formula_unit": 7.99}, "without_it_on_the_same_k_points": {"sizes_of_spin_moments_μB": {"V": 2.28}, "net_spin_moment_μB_per_formula_unit": 8.0}, "list_of_orders": [{"order": "parallel spins", "energy_meV_per_magnetic_atom": 0}, {"order": "spins opposed in none of the V–V pairs at 3.75 Å, 2/3 at 7.36 Å and none at 7.40 Å", "energy_meV_per_magnetic_atom": 2.9}, {"order": "spins opposed in none of the V–V pairs at 3.75 Å, 1/3 at 7.36 Å and 2/3 at 7.40 Å", "energy_meV_per_magnetic_atom": 4.4}, {"order": "spins opposed in none of the V–V pairs at 3.75 Å, 2/3 at 7.36 Å and 2/3 at 7.40 Å", "energy_meV_per_magnetic_atom": 5.5}, {"order": "spins opposed in all of the V–V pairs at 3.75 Å, 2/3 at 7.36 Å and 2/3 at 7.40 Å", "energy_meV_per_magnetic_atom": 50}]}, "ground_state": {"method": "r²SCAN+U+rVV10", "program": "dft", "energy_above_hull_meV_per_atom": 15}, "notes_on_the_results": {"notes": ["By their coarse meshes of k-points, the list's energies can be several meV off.", "The magnetic order is undecided, since the lowest states are too close to rank with confidence. One of them has opposed spins and no net moment, and the values are for another.", "This is the lowest state found from ten collinear starts. The list's distances and energies, per V, are from rougher runs with fewer k-points, on the structure relaxed from parallel spins. With the two compared states relaxed and with the full k-points, the best other state lies 3.2 meV per V higher. The best other state turns over less often than the simplest orders do, as with two layers up and two down, or unevenly, as with one spin in four. Against parallel spins, the lowest of the simplest lies at +50 meV per V with the full k-points. The list leaves out further states, from +13.1 up.", "The electrons with a U may settle in several states, and this is the lowest that a search found in this cell.", "It is a half-metal, with its gap in the minority spin.", "The crystal comes out as a metal with its U, which suits insulators: a U favours moments, and an order of charges or orbitals that would open a gap can be missed."]}}